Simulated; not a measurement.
{"formula": "HgC4N2H4Cl2", "space_group": "Imma", "property": "orbital make-up of the electronic states", "method": {"name": "r²SCAN+rVV10, with Löwdin's projections of the states", "program": "our DFT code", "known_error": "In our tests on 61 crystals, our DFT code and VASP agreed within 0.05 eV on a centre and 1 point on a share nine times in ten, but another choice of orbitals often changes a share by 10 to 60% of itself, and typically moves a centre by 0.1 eV, or by 0.3 for an early metal's d and 0.7 for a metal's p."}, "notes": ["Our DFT code projects the states on free atoms' orbitals, made orthogonal by Löwdin's method, and our own script averages over energy, so counts and shares are approximate.", "A shell's centre is the mean energy of the middle 80% of its filled states, over all its element's atoms, and its marks are the means around their 10% and 90% points. Its count includes its share of the bonds, so a formally empty shell has one too.", "What a shell has below the lowest energy that is counted, as in the 2s bands of N, O and F, is left out, so its count can be short.", "Energies are from the valence-band top, and states are counted down to −12 eV, or −17 for Hg 5d. A shell may have gaps between its marks, so its centre is a mean and needn't be a level. Weight in a distant band can pull a mark far out, and the centre too.", "The shares of the highest filled and the lowest empty state are means over any states that are degenerate with them. Those within 0.3 eV can differ, since a flatter band nearby can outweigh that state.", "The rest of the states lies in shells that aren't named, such as most elements' outer s, or in no orbital, as between the atoms. Most metals' empty p shells aren't projected on, so their neighbours' counts and shares take in part of that weight.", "These states are calculated without spin–orbit coupling, which would split Hg 5d.", "The remaining notes are on the crystal's structure and ground state.", "Another structure of this formula may hold other molecules, as an isomer does, and then isn't a form of the same compound.", "The gap in r²SCAN+rVV10 is typically 20 to 30% too narrow, by our tests."], "caution": "The crystal's structure or ground state is in some doubt; see the notes after the results.", "structure": {"cell": {"a": 7.142, "b": 7.239, "c": 12.899}, "sites": [["Hg", "4c", 0.25, 0.25, 0.25], ["C", "8i", 0.0964, 0.25, 0.5979], ["C", "8i", 0.1868, 0.25, 0.5022], ["N", "8i", 0.0923, 0.25, 0.4137], ["H", "8i", 0.1769, 0.25, 0.6688], ["H", "8i", 0.1622, 0.25, 0.0052], ["Cl", "8h", 0, 0.0044, 0.1749]], "relaxed_in": "r²SCAN+rVV10", "starting_structure": "a measured one from the Crystallography Open Database"}, "values": {"filled_shells": {"Hg 5d": {"electrons_per_atom": 10.0, "centre_eV": -5.15, "lower_mark_eV": -5.9, "upper_mark_eV": -3.2}, "C 2p": {"electrons_per_atom": 2.7, "centre_eV": -5.39, "lower_mark_eV": -9.8, "upper_mark_eV": -2.3}, "N 2p": {"electrons_per_atom": 3.0, "centre_eV": -4.6, "lower_mark_eV": -8.1, "upper_mark_eV": -1.2}, "H 1s": {"electrons_per_atom": 0.7, "centre_eV": -6.16, "lower_mark_eV": -9.4, "upper_mark_eV": -3.5}, "Cl 3p": {"electrons_per_atom": 5.7, "centre_eV": -1.43, "lower_mark_eV": -3.7, "upper_mark_eV": -0.4}}, "shares_within_0.3_eV_of_the_valence_band_top_percent": {"Cl 3p": 56, "N 2p": 17, "Hg 5d": 14, "C 2p": 4, "H 1s": 1, "the rest": 7}, "shares_within_0.3_eV_of_the_conduction_band_bottom_percent": {"C 2p": 49, "N 2p": 44, "Cl 3p": 1, "the rest": 5}, "shares_of_the_highest_filled_state_percent": {"Cl 3p": 88, "Hg 5d": 12}, "shares_of_the_lowest_empty_state_percent": {"C 2p": 53, "N 2p": 41, "Cl 3p": 1, "the rest": 5}}, "ground_state": {"method": "r²SCAN+rVV10", "program": "our DFT code", "energy_above_hull_meV_per_atom": 312, "magnetic_order": "none"}, "notes_on_the_results": {"notes": ["The remaining notes are on the crystal's structure and ground state.", "Its volume ends 5% smaller than in the measured structure from which it began. The calculation leaves out thermal and zero-point expansion.", "Another structure of this formula, a measured one (COD 2203719) in space group C2/m, lies 53 meV per atom below the crystal."]}, "run_times": {"this_property": ["Our DFT code, r²SCAN+rVV10 single point with density of states (26 atoms, 4×4×4 k-mesh, 9×9×9 k-mesh for the density of states): 28 s on 16 vCPUs (AMD EPYC)."]}}